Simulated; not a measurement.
{"formula": "Hf3Fe2Co", "space_group": "P4/mmm", "property": "altermagnetism and spin splitting", "method": {"name": "r²SCAN", "program": "dft", "known_error": "Its classing of a given order agreed with a second analysis for all 137 antiferromagnets in our tests, so it is as sure as the calculated order and structure."}, "notes": ["The values leave out spin–orbit coupling.", "The remaining notes are on the crystal's structure and ground state.", "r²SCAN puts the magnetic metals Cr, Fe and Co too low in energy beside many of their compounds, so one that has been made can seem unstable, most of all where that element is among its competing phases.", "r²SCAN can give a metal moments that are too large, or that the real one lacks, and can choose the wrong order."], "caution": "The crystal's structure or ground state is in some doubt; see the notes after the results.", "values": {"is_altermagnet": false, "largest_spin_moment_within_a_sphere_μB": 1.33}, "structure": {"cell": {"a": 3.139, "c": 9.497}, "sites": [["Hf", "1a", 0, 0, 0], ["Hf", "2g", 0, 0, 0.3302], ["Fe", "2h", 0.5, 0.5, 0.167], ["Co", "1d", 0.5, 0.5, 0.5]], "relaxed_in": "r²SCAN", "starting_structure": "a calculated one from the Alexandria database"}, "ground_state": {"method": "r²SCAN", "program": "dft", "energy_above_hull_meV_per_atom": 46, "magnetic_order": "antiferromagnetic", "kind_of_order_is_decided_in_this_method": false}, "notes_on_the_results": {"notes": ["In the calculated order, spins are opposed in half of the Co–Co pairs at 3.14 Å and in half of the Fe–Fe pairs at 3.14 Å. The real crystal's pattern can be another.", "It isn't an altermagnet, since a translation takes one spin's atoms to the other's, which makes the two spins' bands the same at every k-point. None of the orders that were searched is one.", "The remaining notes are on the crystal's structure and ground state.", "The magnetic order is undecided, since the lowest states are too close to rank with confidence.", "In its magnetic order, a distortion strains the crystal by up to 0.9%, which is averaged out in the structure that is given."]}}